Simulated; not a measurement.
{"formula": "PbTaSe2", "space_group": "P-6m2", "property": "relaxed structure and ground state", "method": {"name": "RPBE", "program": "dft", "in_general": "The crystal is relaxed with density functional theory in a plane-wave PAW code, using RPBE, a GGA functional, with spin. DFT starts from a learned potential's guess (PET-MAD or PET-OMat) where that lies near the starting structure, and from the starting structure too where the guess goes far. A few collinear magnetic orders are tried wherever a moment survives, and the relaxation keeps the starting symmetry unless such an order lowers it. All this is at 0 K, for perfectly ordered crystals, without zero-point energy, spin–orbit coupling, a Hubbard U or long-range dispersion forces."}, "values": {"volume_Å3_per_atom": 25.75, "density_g_per_cm3": 8.8, "formation_energy_eV_per_atom": -0.595, "band_gap_eV": 0.0, "magnetic_order": "none"}, "structure": {"cell": {"a": 3.516, "c": 9.622}, "sites": [["Pb", "1a", 0, 0, 0], ["Ta", "1d", "1/3", "2/3", 0.5], ["Se", "2g", 0, 0, 0.3274]], "relaxed_in": "RPBE", "starting_structure": "a measured one from the Crystallography Open Database", "before_relaxation": {"space_group": "P-6m2", "cell": {"a": 3.44, "c": 9.35}, "sites": [["Pb", "1a", 0, 0, 0], ["Ta", "1d", "1/3", "2/3", 0.5], ["Se", "2g", 0, 0, 0.31]]}}, "measured": ["Measured at an unlisted temperature: a = 3.440 Å and c = 9.350 Å (Physica B and C (Netherland) 99, 121, 1980; COD 1537921). The relaxed volume is 7.5% larger. In the measured cell, the relaxed fractional coordinates put every atom within 0.17 Å of its measured place. One Pb atom's 2 nearest Se in the measured crystal lie at a mean of 2.90 Å, and in the relaxed one the same atoms lie at a mean of 3.15 Å. Either the calculation or the measurement may be at fault, since published coordinates are often much less sure than the cell."], "notes_on_the_results": {"notes": ["Relaxed PbTaSe₂: space group P-6m2, 4 atoms in the primitive cell, 25.75 Å³ per atom, 8.80 g/cm³", "Neighbours: Pb has 2 Se at 3.15 Å (180° apart) and 6 Pb at 3.52 Å. Ta has 6 Se at 2.62 Å and 6 Ta at 3.52 Å [TaSe₆ trigonal prism]. Se has 3 Ta at 2.62 Å and 1 Pb at 3.15 Å.", "DFT ends in this structure both from the starting structure and from a learned potential's guess.", "Formation energy: −0.595 eV per atom, from fcc Pb (space group Fm-3m), bcc Ta (space group Im-3m) and trigonal Se (space group P3_121).", "Magnetism: no moments. No lower state came from starting with parallel or opposed spins.", "Band gap (RPBE): none, so it is a metal. The density of states at the Fermi level, averaged over about 0.1 eV, is 0.50 per eV per atom."]}, "run_times": {"this_calculation": ["RPBE single point, 9 runs: from 5 s (4 atoms, 400 k-points, light settings) to 14 s (8 atoms, 200 k-points, spin-polarised, light settings) on 4 vCPUs (AMD EPYC), summing to 75 s.", "RPBE relaxation, 5 runs (4 atoms): from 6 s (192 k-points, 5 steps) to 23 s (2,527 k-points, 5 steps) on 4 vCPUs (AMD EPYC), summing to 52 s.", "RPBE single point with band energies (4 atoms, 484 k-points, bands at 184 k-points): 11 s on 4 vCPUs (AMD EPYC).", "Together these used 9.2 vCPU-minutes."]}}